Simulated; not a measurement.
{"formula": "CaPdAgSn", "space_group": "F-43m", "property": "plasma frequency and Fermi velocity", "method": {"name": "r²SCAN", "program": "The DFT code and BoltzTraP2 26.3.1", "known_error": "In our tests on 28 metals, its plasma frequencies missed the measured ones by 13% in the median and were mostly too high, most of all in the magnets Fe and FeSn, at 1.7 and 2.6 times the measured."}, "notes": ["BoltzTraP2 interpolated the bands from 104 irreducible k-points. The sums over the Fermi surface are at 300 K, without spin–orbit coupling. The plasma frequency is Drude's, unscreened. All electrons are taken to have one mean free path λ, which isn't calculated. Correlations that make electrons heavier are left out."], "structure": {"cell": {"a": 6.859}, "sites": [["Ca", "4a", 0, 0, 0], ["Pd", "4c", 0.25, 0.25, 0.25], ["Ag", "4d", 0.75, 0.75, 0.75], ["Sn", "4b", 0.5, 0.5, 0.5]], "relaxed_in": "r²SCAN", "starting_structure": "a calculated one from the Alexandria database"}, "values": {"plasma_frequency_eV": 5.81, "rms_fermi_velocity_1e5_m_per_s": 8.31, "resistivity_times_mean_free_path_1e-16_ohm_m2": 12.8}, "ground_state": {"method": "r²SCAN", "program": "dft", "energy_above_hull_meV_per_atom": 128, "magnetic_order": "none"}, "notes_on_the_results": {"notes": ["On their own k-mesh, these sums have 0.38 states per eV and atom at the Fermi level."]}, "run_times": {"this_property": ["r²SCAN single point with band energies, 3 runs (4 atoms, 8×8×8 k-mesh): from 5 s (bands at 45 k-points) to 26 s (bands at 320 k-points) on 4 vCPUs (AMD EPYC), summing to 41 s.", "BoltzTraP2, band interpolation and Boltzmann transport, 2 runs (4 atoms, 4 bands): 13 s (104 irreducible k-points) and 14 s (45 irreducible k-points) on 4 vCPUs (AMD EPYC).", "Together these used 4.5 vCPU-minutes."]}}